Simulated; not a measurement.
{"molecule": "Ti(NH2)2(NMe2)2", "what": "The cross section and rate for the ionisation of diamidobis(dimethylamido)titanium by electrons, with its polarisability, in the gas", "formula": "C4H16N4Ti", "ligands": {"NH2": "amido", "NMe2": "dimethylamido"}, "about": "Each species is calculated as one molecule in vacuum, in its lowest form found. Molecules are chosen to fill series, and some have never been made.", "series": ["The ions of M(NH2)2(NMe2)2, in the gas", "The ions of Ti(NMe2)2X2, in the gas", "The ions of Ti(NH2)ₙ(NMe2)2, in the gas", "The ions of Ti(NH2)₄₋ₙ(NMe2)ₙ, in the gas", "The ions of Ti(NH2)2(NMe2)ₙ, in the gas"], "method": {"structure": "The lowest form found of the neutral, a singlet, from starts that the learned potential OrbMol-v2 proposed. It was relaxed in ωB97X-D3(BJ), in PySCF.", "cross_section": "The binary-encounter-Bethe (BEB) model of Kim and Rudd (Phys. Rev. A 50, 3954), a formula with no fitted constant, on the binding and kinetic energies of Hartree–Fock orbitals from PySCF 2.15.1. Those are in def2-TZVP. The level with the largest share (89%) of the orbital that ωB97X-D3(BJ)'s ion lacks is moved to ωB97M-V's vertical ionisation energy, as is any that lies above that, and the others keep Hartree–Fock's energies, which are often too deep. The rates depend strongly on those levels, so they're rougher than the peak. It's the total over all the ions that a collision gives, but leaves out excitation followed by autoionisation. Orbitals of like energies are listed together. Atoms beyond Ne have that basis uncontracted, and SBKJC core potentials, after Huo and Kim (Chem. Phys. Lett. 319, 576). Ionisation from those cores is left out.", "on_G₀W₀'s_levels": "The same sum, on ωB97X-D3(BJ)'s orbitals in that basis, with their binding energies from PySCF's G₀W₀ (density-fitted, by analytic continuation), and with no level moved. Each estimates a band of the photoelectron spectrum, without spin–orbit coupling, though beyond about 20 eV a real band often breaks up into satellites. Levels that DFT puts deeper than 40 eV only keep DFT's energies, and are marked so. A level's make-up is Löwdin's, in the free atoms' orbitals.", "dipole_and_polarisability": "ωB97M-V without its VV10 term, in PySCF, with all electrons in x2c-TZVPPall and diffuse functions. The polarisability is the electronic part alone, from the dipole in small static fields."}, "checks_against_measurements": ["On 1 measured peak cross section of a transition metal's compound, BEB on Hartree–Fock's levels is off by 0.30 Å² (2.0%), but that is too few to judge. BEB on G₀W₀'s levels is off by 9.7%.", "The rates, and the cross sections away from the peak, aren't checked.", "On 23 measured first photoelectron bands of transition metals' compounds (mostly closed shells), G₀W₀ is off by a mean of 0.25 eV (2.6%) and at most 0.7 eV, which passes the limit of 5% that was set beforehand. Their deeper levels aren't checked.", "On 16 measured polarisabilities (of hydrides, halides, three metallocenes and OsO4), ωB97M-V is off by a mean of 0.31 Å³ (3.6%), which passes the limit of 6% that was set beforehand, as do its trends. It had no case like this one, so this counts as unchecked."], "vertical_ionisation_energy_eV": {"ωB97M-V": 7.81, "PBE0-D3(BJ)": 7.53, "r²SCAN-D4": 7.29, "B2GP-PLYP-D3(BJ)": 7.77}, "Hartree–Fock_orbitals_[binding_eV,kinetic_eV,electrons]": [[9.2, 41.6, 2, "moved to the ionisation energy"], [9.4, 42.0, 2], [10.0, 40.5, 2], [10.7, 39.4, 2], [12.5, 45.0, 4], [13.8, 34.2, 4], [14.1, 45.9, 4], [14.5, 27.7, 4], [16.1, 34.0, 4], [16.5, 28.4, 4], [16.9, 32.3, 6], [17.2, 28.7, 2], [22.2, 40.4, 4], [25.7, 36.9, 4], [29.3, 50.6, 4], [31.8, 47.5, 4], [51.5, 66.1, 6], [81.9, 37.7, 2], [306.0, 436.0, 8], [422.1, 601.9, 8]], "BEB_cross_section_Å²": {"8 eV": 0.0353, "10 eV": 0.525, "12 eV": 1.53, "15 eV": 3.57, "20 eV": 8.56, "30 eV": 16.1, "50 eV": 22.7, "70 eV": 24.2, "100 eV": 23.8, "200 eV": 19.2, "500 eV": 11.4, "1000 eV": 6.92}, "its_peak": {"eV": 77, "Å²": 24.3}, "BEB_rate_coefficient_for_Maxwellian_electrons_m³_per_s": {"kT = 2 eV": {"value": 8.4e-16, "with_the_methods'_highest_and_lowest_ionisation_energies": [8.4e-16, 1e-15]}, "kT = 3 eV": {"value": 5.6e-15, "with_the_methods'_highest_and_lowest_ionisation_energies": [5.6e-15, 6.3e-15]}, "kT = 5 eV": {"value": 3.3e-14, "with_the_methods'_highest_and_lowest_ionisation_energies": [3.3e-14, 3.5e-14]}, "kT = 10 eV": {"value": 1.7e-13, "with_the_methods'_highest_and_lowest_ionisation_energies": [1.7e-13, 1.7e-13]}}, "on_G₀W₀'s_levels": {"G₀W₀_levels_[binding_eV,kinetic_eV,electrons,make-up]": [[8.1, 43.7, 2, "72% N 2p"], [8.3, 44.8, 2, "66% N 2p"], [8.8, 43.1, 2, "88% N 2p"], [9.4, 42.3, 2, "80% N 2p"], [11.1, 48.8, 4, "43% N 2p"], [12.1, 52.9, 2, "66% N 2p"], [12.4, 43.8, 2, "57% N 2p"], [12.9, 35.7, 4, "46% C 2p, 30% H 1s"], [13.7, 28.0, 4, "59% C 2p, 38% H 1s"], [14.9, 35.0, 4, "46% C 2p, 29% N 2p"], [15.2, 29.6, 4, "44% C 2p, 26% H 1s"], [15.5, 32.6, 6, "42% N 2p, 28% H 1s"], [15.7, 28.6, 2, "44% C 2p, 25% N 2p"], [19.6, 41.5, 4, "32% H 1s, 22% C 2p"], [22.7, 38.1, 4, "48% C 2s, 31% H 1s"], [25.1, 51.3, 4, "62% N 2s, 30% H 1s"], [26.9, 48.1, 4, "42% N 2s, 27% C 2s"], [43.7, 64.9, 6, "97% Ti 3p", "DFT's"], [69.0, 37.0, 2, "95% Ti 3s", "DFT's"], [280.0, 435.5, 8, "99% C 1s", "DFT's"], [391.0, 601.4, 8, "100% N 1s", "DFT's"]], "BEB_cross_section_Å²": {"10 eV": 0.878, "12 eV": 2.27, "15 eV": 5.15, "20 eV": 11.3, "30 eV": 19.8, "50 eV": 26.7, "70 eV": 28.2, "100 eV": 27.4, "200 eV": 21.8, "500 eV": 12.8, "1000 eV": 7.78}, "its_peak": {"eV": 74, "Å²": 28.2}, "BEB_rate_coefficient_for_Maxwellian_electrons_m³_per_s": {"kT = 2 eV": 1.2e-15, "kT = 3 eV": 7.8e-15, "kT = 5 eV": 4.4e-14, "kT = 10 eV": 2.1e-13}, "agreement": "Its first level, at 8.10 eV, is 4% above ωB97M-V's vertical ionisation energy. Its peak is 16% above that on Hartree–Fock's levels, and its rate at kT = 3 eV is 40% above theirs."}, "in_ωB97M-V": {"dipole_moment_D": 0.43, "mean_polarisability_Å³": 19.6}, "atoms_in_ωB97X-D3(BJ)_Å": "Ti 0.000 0.000 0.000; N -0.288 0.832 -1.690; H -0.204 0.367 -2.584; H -0.714 1.741 -1.812; N -1.213 0.714 1.298; H -0.945 1.374 2.017; H -2.186 0.467 1.418; C 2.833 1.095 -0.049; N 1.751 0.360 0.567; C 2.083 -0.202 1.864; H 3.718 0.449 -0.213; H 3.157 1.944 0.583; H 2.507 1.490 -1.021; H 1.220 -0.753 2.278; H 2.356 0.585 2.594; H 2.931 -0.911 1.798; C 0.737 -2.948 -0.134; N -0.202 -1.857 -0.251; C -1.560 -2.275 -0.539; H 0.795 -3.535 -1.072; H 0.454 -3.649 0.677; H 1.743 -2.560 0.084; H -2.220 -1.396 -0.643; H -1.622 -2.840 -1.490; H -1.977 -2.913 0.264", "run_times": ["ωB97X-D3(BJ) relaxations of a neutral species, with its vibrations, and its single points in four functionals and with spin–orbit coupling, and its ions at that structure, its Hartree–Fock orbitals and its dipole in small fields, in PySCF (25 atoms): 3,243 s on 8 vCPUs (AMD EPYC).", "ωB97X-D3(BJ) single points of a neutral and its cation, with the neutral's Hartree–Fock orbitals and G0W0 levels, in PySCF (25 atoms): 268 s on 8 vCPUs (Intel Xeon)."]}